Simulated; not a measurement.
{"material": "amorphous SiO₂/largely crystalline HfO₂ with an oxide layer of 75% Li and 25% Eu", "family": "dipole layers between amorphous silica and largely crystalline hafnia", "design": {"dopant": "Li", "codopant": "Eu", "share": 25}, "added_cations_1e14_per_cm2": {"Eu": 1.81, "Li": 5.44}, "method": "Learned potentials made this structure. NEP89 quenched the two films, and PET-MAD relaxed them, and then, with every mass set to 25 u, melted the middle of the stack at 5000 K, held it at 3200 K for 4.5 ps, cooled it to 1400 K in 9 ps and then to 100 K, and relaxed it. r²SCAN in VASP at 420 eV (PAW, Γ point, dipole correction) then relaxed it for up to 12 steps, towards 0.12 eV/Å. Atoms tagged 0 stayed where the potentials put them, and those tagged 2 moved as one body. A threshold shift is the vacuum step of a blank, which is the same stack with a layer of HfO₂, less this stack's. The learned potential is poor for open 4f shells, so it melted Y in place of Eu, and only the DFT relaxation tells the two apart. There Eu is trivalent, with its 4f electrons held in the core, so their levels are left out of the gap. Our DFT code has no PAW file of Eu, Gd or Yb with 4f in the core, so VASP calculated these cells. The undoped ones are our DFT code's.", "check_against_measurements": "This method missed its check: for six elements, differences between mean shifts were 0.32 V off, where 0.25 was allowed and predicting no change gives 0.44. That supports a large change's direction, and not its size. The other quantities are unchecked. No measured shift was compared for Eu. No measured shift was compared for Li.", "limits": "There is no silicon channel, gate metal or fixed charge, and the layer was put at the interface by hand. The potentials have no explicit long-range electrostatics. PET-MAD's energies favour large dipoles more than r²SCAN's do, so it probably exaggerates differences between layers. The slab's free faces can set its gap. The melt's height is fixed by an assumed volume for each oxide, which the added thickness mostly repeats.", "note": "This is one small glass. Its step scatters from glass to glass by 0.6 to 1.2 V, depending on the layer, so only the mean of many is a prediction. A state's shares are of its weight inside VASP's PAW spheres, and another division would give other shares.", "zero_of_the_shifts": "The blank only adds HfO₂ to HfO₂, which should shift nothing, yet its vacuum step lies 0.26 ± 0.05 V from that of the stack with no layer, for an unknown cause. So the zero of these shifts is unsure by about that much, and those from the blank were mostly more negative than the measured ones.", "threshold_shift_of_all_cells_V": {"mean": -0.708, "standard_error": 0.075, "cells": 128, "mean_from_the_stack_with_no_layer": -0.443}, "r2SCAN": {"vacuum_step_hafnia_less_silica_eV": -0.826, "slab_gap_eV": 4.14, "highest_filled_state_shares": {"O": 0.96, "Si": 0.0, "Hf": 0.01, "Li": 0.01, "Eu": 0.02}, "lowest_empty_state_shares": {"O": 0.15, "Si": 0.0, "Hf": 0.85, "Li": 0.0, "Eu": 0.0}, "threshold_shift_V": 0.279, "largest_force_left_eV_per_angstrom": 0.041, "dopants": {"Eu": {"effective_coordination_number": 5.24, "oxygen_bond_angstrom": 2.334, "share_of_its_oxygens_on_Si": 0.64, "share_of_its_oxygens_on_Hf": 0.64}, "Li": {"effective_coordination_number": 2.83, "oxygen_bond_angstrom": 1.94, "share_of_its_oxygens_on_Si": 0.71, "share_of_its_oxygens_on_Hf": 0.43}}, "Si_O_Si_bridges": 42, "oxygens_on_one_Si": 12, "O_O_bonds": 0}, "structure_from_the_learned_potentials": {"cell_angstrom": [10.5, 10.5, 28.0], "elements": "O O Si Si O O O O O Si O O O Si Si Si O O Si O Si O O Si O Si O Si O O O O O O O Si Si O Si O Si Si Si O O O Si Si O Si O O O O Si O O Si O O O O O O Si O O O O O Si O Hf O O O O Hf Hf Hf O O O O O Hf O Hf O Hf O O O O Hf Hf O O Hf O O O Hf Hf Hf O O O O Hf O O Hf O O Hf Hf O O O O O O O O Hf O Hf O O O O Hf O O O Hf Hf O Hf O O Hf O Li Li O Eu Eu O O O Li O Li Li Li O", "tags": "01011100010100111110101100111011011000000010000101000001101110110101001122121222111121212111222212121112122211222112112212211112111212212221121211111111111111", "positions_angstrom": [[4.548, 9.423, 6.3], [9.856, 3.434, 9.404], [1.286, 8.733, 8.909], [0.642, 2.491, 9.806], [0.559, 10.412, 15.269], [3.048, 0.261, 15.063], [8.358, 1.677, 8.47], [8.595, 7.397, 7.764], [8.01, 4.345, 7.576], [4.789, 6.416, 10.307], [7.079, 8.586, 5.811], [0.24, 1.398, 10.974], [4.397, 6.359, 8.687], [4.321, 5.8, 7.191], [5.542, 8.722, 12.289], [1.653, 0.462, 14.221], [8.839, 8.626, 9.933], [8.154, 4.718, 12.292], [1.759, 3.551, 14.01], [0.946, 1.65, 8.452], [9.359, 7.286, 9.168], [2.76, 8.645, 8.222], [5.959, 1.371, 9.715], [7.185, 1.944, 14.47], [8.089, 6.135, 5.584], [7.242, 4.876, 6.231], [4.768, 7.893, 11.048], [4.356, 1.807, 9.793], [3.531, 0.812, 10.661], [6.336, 0.711, 5.328], [3.547, 5.586, 10.973], [7.354, 3.407, 15.315], [6.229, 2.314, 7.368], [4.568, 9.927, 12.744], [1.259, 1.998, 13.892], [0.662, 1.818, 6.842], [0.393, 9.435, 6.234], [3.767, 2.085, 8.302], [6.037, 2.273, 5.77], [2.039, 2.406, 6.266], [8.977, 3.139, 8.039], [6.831, 1.205, 8.368], [0.492, 10.368, 11.499], [0.237, 0.528, 5.936], [6.647, 10.227, 7.747], [4.456, 2.57, 5.629], [3.451, 2.866, 6.885], [8.385, 8.79, 11.479], [1.895, 8.942, 5.793], [3.094, 4.038, 11.163], [9.952, 2.892, 6.757], [6.951, 3.549, 5.259], [3.434, 4.455, 7.167], [9.718, 8.455, 5.641], [8.378, 7.651, 6.176], [4.399, 3.217, 10.657], [1.791, 3.514, 10.319], [3.227, 8.516, 6.648], [6.916, 9.426, 11.656], [0.455, 4.451, 14.144], [1.566, 10.25, 12.733], [3.613, 6.975, 6.32], [5.817, 8.053, 13.724], [6.299, 5.883, 10.657], [6.135, 9.835, 6.25], [8.839, 5.982, 9.965], [0.512, 7.299, 9.086], [8.243, 7.286, 12.09], [0.296, 9.447, 7.848], [5.799, 5.492, 6.624], [7.841, 5.903, 11.269], [1.274, 9.485, 10.352], [1.428, 0.132, 21.212], [5.263, 8.886, 20.732], [6.363, 7.211, 18.995], [0.06, 0.136, 22.684], [1.122, 7.121, 19.138], [9.265, 1.882, 22.312], [1.427, 7.132, 21.21], [9.265, 8.88, 22.314], [1.142, 5.477, 17.118], [1.17, 0.026, 18.942], [3.907, 3.457, 18.448], [1.453, 1.9, 17.145], [5.308, 7.135, 22.691], [7.796, 7.112, 17.009], [8.12, 0.132, 22.74], [5.109, 5.467, 18.578], [2.54, 1.882, 20.928], [10.221, 5.308, 18.581], [6.378, 3.709, 19.097], [6.365, 1.896, 17.266], [0.06, 7.135, 22.685], [8.12, 3.632, 22.739], [4.012, 8.88, 22.316], [6.676, 7.132, 21.217], [3.66, 5.537, 17.108], [0.012, 5.388, 20.727], [2.166, 10.391, 17.029], [7.788, 1.882, 20.928], [8.861, 9.025, 17.033], [6.309, 8.918, 16.911], [7.653, 3.596, 17.394], [1.427, 3.632, 21.211], [5.049, 8.858, 18.526], [8.119, 7.131, 22.741], [5.308, 0.134, 22.689], [7.789, 5.383, 20.928], [9.006, 1.839, 16.966], [5.063, 1.857, 18.708], [7.79, 8.881, 20.928], [5.308, 3.634, 22.691], [4.012, 5.381, 22.317], [1.161, 3.673, 19.027], [3.861, 7.209, 18.986], [4.013, 1.881, 22.318], [7.693, 0.184, 17.367], [8.986, 5.097, 16.878], [0.013, 8.886, 20.728], [5.262, 5.387, 20.733], [6.368, 0.038, 19.064], [0.06, 3.633, 22.683], [2.867, 3.633, 22.739], [5.675, 1.892, 13.869], [8.528, 2.003, 13.592], [10.363, 1.865, 18.562], [3.88, 0.327, 18.169], [6.677, 0.131, 21.217], [9.121, 7.061, 18.599], [9.133, 3.551, 18.872], [6.484, 5.424, 17.119], [2.868, 0.132, 22.739], [2.436, 7.112, 17.575], [0.012, 1.887, 20.726], [2.541, 8.882, 20.924], [9.14, 0.183, 18.893], [9.264, 5.382, 22.313], [6.676, 3.632, 21.217], [5.261, 1.887, 20.733], [2.357, 3.835, 17.236], [8.541, 7.026, 15.218], [2.867, 7.132, 22.738], [10.194, 8.875, 18.635], [2.54, 5.382, 20.926], [9.766, 1.446, 15.031], [3.173, 9.776, 11.461], [2.779, 3.824, 12.74], [8.885, 5.008, 14.474], [5.22, 9.788, 14.933], [7.228, 0.47, 15.309], [9.606, 9.718, 12.064], [2.811, 3.592, 15.26], [4.808, 1.197, 12.312], [3.6, 8.717, 16.882], [9.93, 8.778, 15.477], [4.593, 3.289, 14.499], [8.642, 2.896, 12.031], [1.043, 8.646, 17.091]]}, "structure_after_r2SCAN": {"cell_angstrom": [10.5, 10.5, 28.0], "elements": "O O Si Si O O O O O Si O O O Si Si Si O O Si O Si O O Si O Si O Si O O O O O O O Si Si O Si O Si Si Si O O O Si Si O Si O O O O Si O O Si O O O O O O Si O O O O O Si O Hf O O O O Hf Hf Hf O O O O O Hf O Hf O Hf O O O O Hf Hf O O Hf O O O Hf Hf Hf O O O O Hf O O Hf O O Hf Hf O O O O O O O O Hf O Hf O O O O Hf O O O Hf Hf O Hf O O Hf O Li Li O Eu Eu O O O Li O Li Li Li O", "tags": "01011100010100111110101100111011011000000010000101000001101110110101001122121222111121212111222212121112122211222112112212211112111212212221121211111111111111", "positions_angstrom": [[4.548, 9.423, 6.3], [9.849, 3.441, 9.397], [1.286, 8.733, 8.909], [0.63, 2.494, 9.799], [0.405, 10.379, 15.166], [2.903, 0.286, 15.014], [8.358, 1.677, 8.47], [8.595, 7.397, 7.764], [8.01, 4.345, 7.576], [4.76, 6.414, 10.292], [7.079, 8.586, 5.811], [0.193, 1.397, 10.944], [4.397, 6.359, 8.687], [4.321, 5.8, 7.191], [5.482, 8.692, 12.227], [1.518, 0.475, 14.169], [8.827, 8.605, 9.926], [8.089, 4.643, 12.181], [1.674, 3.532, 13.913], [0.946, 1.65, 8.452], [9.361, 7.275, 9.161], [2.76, 8.645, 8.222], [5.953, 1.372, 9.71], [7.067, 1.884, 14.36], [8.089, 6.135, 5.584], [7.242, 4.876, 6.231], [4.713, 7.901, 10.975], [4.362, 1.832, 9.786], [3.5, 0.878, 10.669], [6.336, 0.711, 5.328], [3.52, 5.59, 10.976], [7.268, 3.342, 15.198], [6.229, 2.314, 7.368], [4.505, 9.9, 12.657], [1.095, 2.004, 13.818], [0.662, 1.818, 6.842], [0.393, 9.435, 6.234], [3.767, 2.085, 8.302], [6.037, 2.273, 5.77], [2.039, 2.406, 6.266], [8.977, 3.139, 8.039], [6.831, 1.205, 8.368], [0.447, 10.37, 11.471], [0.237, 0.528, 5.936], [6.647, 10.227, 7.747], [4.456, 2.57, 5.629], [3.451, 2.866, 6.885], [8.36, 8.754, 11.469], [1.895, 8.942, 5.793], [3.088, 4.034, 11.129], [9.952, 2.892, 6.757], [6.951, 3.549, 5.259], [3.434, 4.455, 7.167], [9.718, 8.455, 5.641], [8.378, 7.651, 6.176], [4.413, 3.269, 10.592], [1.782, 3.517, 10.29], [3.227, 8.516, 6.648], [6.88, 9.361, 11.616], [0.429, 4.516, 13.962], [1.528, 10.264, 12.687], [3.613, 6.975, 6.32], [5.711, 7.979, 13.646], [6.275, 5.897, 10.626], [6.135, 9.835, 6.25], [8.833, 5.959, 9.926], [0.512, 7.299, 9.086], [8.256, 7.233, 12.065], [0.296, 9.447, 7.848], [5.799, 5.492, 6.624], [7.818, 5.873, 11.21], [1.263, 9.5, 10.334], [1.245, 0.058, 21.05], [5.08, 8.812, 20.571], [6.207, 7.135, 18.858], [-0.124, 0.062, 22.523], [0.968, 7.048, 18.988], [9.082, 1.808, 22.15], [1.244, 7.058, 21.049], [9.082, 8.806, 22.153], [0.996, 5.407, 16.99], [1.016, -0.041, 18.81], [3.767, 3.372, 18.304], [1.306, 1.841, 17.042], [5.125, 7.061, 22.529], [7.648, 7.065, 16.915], [7.936, 0.058, 22.578], [4.962, 5.391, 18.428], [2.356, 1.808, 20.766], [10.072, 5.25, 18.44], [6.222, 3.638, 18.947], [6.238, 1.833, 17.132], [-0.123, 7.061, 22.523], [7.936, 3.559, 22.577], [3.829, 8.807, 22.154], [6.493, 7.058, 21.055], [3.504, 5.463, 17.005], [-0.171, 5.314, 20.566], [2.021, 10.336, 16.941], [7.604, 1.808, 20.767], [8.711, 8.968, 16.936], [6.184, 8.832, 16.82], [7.511, 3.538, 17.264], [1.244, 3.558, 21.049], [4.9, 8.783, 18.394], [7.936, 7.057, 22.58], [5.125, 0.06, 22.528], [7.605, 5.309, 20.766], [8.868, 1.781, 16.844], [4.926, 1.786, 18.556], [7.607, 8.808, 20.767], [5.125, 3.56, 22.529], [3.828, 5.308, 22.155], [1.0, 3.615, 18.89], [3.715, 7.144, 18.836], [3.829, 1.807, 22.156], [7.569, 0.13, 17.257], [8.831, 5.051, 16.77], [-0.17, 8.813, 20.566], [5.078, 5.313, 20.572], [6.212, -0.025, 18.921], [-0.124, 3.56, 22.521], [2.684, 3.559, 22.577], [5.542, 1.86, 13.804], [8.39, 1.898, 13.447], [10.205, 1.811, 18.423], [3.744, 0.261, 18.029], [6.494, 0.057, 21.056], [8.98, 7.001, 18.472], [8.983, 3.49, 18.728], [6.342, 5.363, 16.987], [2.684, 0.058, 22.578], [2.291, 7.045, 17.442], [-0.171, 1.813, 20.564], [2.358, 8.809, 20.763], [9.0, 0.131, 18.759], [9.081, 5.308, 22.151], [6.493, 3.559, 21.055], [5.078, 1.814, 20.571], [2.21, 3.767, 17.14], [8.448, 7.038, 15.145], [2.683, 7.058, 22.576], [10.046, 8.81, 18.492], [2.357, 5.309, 20.765], [9.602, 1.36, 14.909], [3.115, 9.788, 11.396], [2.782, 3.741, 12.696], [8.804, 5.007, 14.365], [5.067, 9.749, 14.89], [7.125, 0.415, 15.208], [9.571, 9.701, 12.036], [2.686, 3.536, 15.189], [4.686, 1.175, 12.284], [3.456, 8.66, 16.758], [9.767, 8.699, 15.364], [4.443, 3.281, 14.346], [8.567, 2.828, 11.912], [0.905, 8.591, 16.97]]}, "run_times": ["melt and quench of 2 cells with the learned potential PET-MAD, 64 runs (158 atoms): 2,385 to 8,023 s each on 4 vCPUs (AMD EPYC, Intel Xeon).", "r²SCAN relaxation in VASP, 128 runs (158 atoms): 841 to 3,343 s each on 16 vCPUs (AMD EPYC, Intel Xeon).", "HSE06 single point in VASP, 4 runs (158 atoms): 1,158 to 1,667 s each on 16 vCPUs (AMD EPYC, Intel Xeon)."]}